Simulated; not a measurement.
{"formula": "Ba3MoO6", "space_group": "C2/m", "property": "Seebeck coefficient against doping and temperature", "of": {"carriers": "holes"}, "method": {"name": "Boltzmann equation at a constant relaxation time, on HSE06's bands with spin–orbit coupling, as our own script fitted them to its levels and r²SCAN's", "program": "The DFT code and BoltzTraP2 26.3.1"}, "notes": ["BoltzTraP2 interpolated the bands from 205 k-points that symmetry leaves distinct, and misses further points near the edges by about 1 meV.", "Each mass is that of one parabolic band with as many holes and the same conductivity or Seebeck coefficient.", "The values without an axis are for grains of all orientations side by side. In so low a symmetry the axes are the conductivity's principal ones, which are found anew at each doping and temperature.", "While one sign of carrier conducts, the coefficient depends on how the relaxation time changes with energy, and not on its length. The second set of values has scattering in proportion to the density of states, which in doped crystals missed measurements by more, nearly always falling short, and sometimes had the wrong sign.", "Doping only moves the Fermi level in the static crystal's bands, which is crude at 10²¹ per cm³. Phonon drag and polarons are left out, and whether the crystal can be so doped or so heated isn't calculated.", "The remaining notes are on the crystal's structure and ground state.", "The gap in r²SCAN is typically 20 to 30% too narrow, by our tests."], "caution": "Some of these results are doubtful; see the notes after them.", "values": {"net_doping_per_cm3": [1e+18, 1e+19, 1e+20, 1e+21], "seebeck_coefficient_microvolt_per_K": {"300 K": [575, 378, 190, 73], "600 K": [690, 492, 299, 144], "900 K": [769, 571, 375, 197]}, "seebeck_coefficient_with_scattering_by_density_of_states_microvolt_per_K": {"300 K": [518, 322, 139, -7], "600 K": [608, 410, 216, 42], "900 K": [674, 476, 279, 94]}, "seebeck_coefficient_by_axis_microvolt_per_K": {"best conducting": {"300 K": [576, 379, 192, 86], "600 K": [700, 503, 310, 154], "900 K": [776, 578, 382, 200]}, "second": {"300 K": [574, 377, 189, 51], "600 K": [672, 474, 280, 118], "900 K": [749, 551, 356, 181]}, "third": {"300 K": [575, 377, 190, 81], "600 K": [697, 500, 308, 157], "900 K": [783, 585, 390, 213]}}, "conductivity_over_relaxation_time_1e18_per_ohm_m_s": {"300 K": [0.015, 0.15, 1.4, 11], "600 K": [0.011, 0.11, 1.1, 8.6], "900 K": [0.0079, 0.079, 0.78, 6.6]}, "conductivity_over_relaxation_time_by_axis_1e18_per_ohm_m_s": {"best conducting": {"300 K": [0.018, 0.18, 1.8, 15], "600 K": [0.015, 0.15, 1.4, 12], "900 K": [0.011, 0.11, 1.0, 9.1]}, "second": {"300 K": [0.016, 0.16, 1.6, 11], "600 K": [0.012, 0.12, 1.2, 7.9], "900 K": [0.0076, 0.076, 0.74, 5.9]}, "third": {"300 K": [0.0096, 0.096, 0.93, 7.2], "600 K": [0.0076, 0.076, 0.74, 6.0], "900 K": [0.0056, 0.056, 0.55, 4.8]}}, "fermi_level_below_the_valence_band_top_eV": {"300 K": [-0.11, -0.05, 0.02, 0.16], "600 K": [-0.28, -0.16, -0.04, 0.11], "900 K": [-0.5, -0.32, -0.14, 0.06]}, "conductivity_mass_in_electron_masses": {"300 K": [1.9, 1.9, 2.0, 2.6], "600 K": [2.5, 2.5, 2.6, 3.3], "900 K": [3.5, 3.6, 3.6, 4.3]}, "seebeck_mass_in_electron_masses": {"300 K": [1.9, 1.9, 1.9, 2.5], "600 K": [2.3, 2.3, 2.3, 2.9], "900 K": [2.8, 2.8, 2.9, 3.1]}, "highest_power_factor_over_relaxation_time_1e10_W_per_m_K2_s": {"300 K": 5.8, "600 K": 18, "900 K": 26}, "doping_at_that_power_factor_per_cm3": {"300 K": 1e+21, "600 K": 1e+21, "900 K": 1e+21}, "seebeck_coefficient_at_that_power_factor_microvolt_per_K": {"300 K": 73, "600 K": 144, "900 K": 197}, "with_a_coefficient_of_at_least_100_microvolt_per_K": {"highest_power_factor_over_relaxation_time_1e10_W_per_m_K2_s": {"300 K": 5.6}, "doping_at_that_power_factor_per_cm3": {"300 K": 2e+20}, "seebeck_coefficient_at_that_power_factor_microvolt_per_K": {"300 K": 137}}, "gap_of_these_bands_eV": 3.31}, "structure": {"cell": {"a": 10.503, "b": 6.09, "c": 6.315, "beta": 123.38}, "sites": [["Ba", "2a", 0, 0, 0], ["Ba", "4i", 0.243, 0, 0.7273], ["Mo", "2d", 0, 0.5, 0.5], ["O", "4i", 0.2956, 0, 0.1995], ["O", "8j", 0.0588, 0.277, 0.3523]], "relaxed_in": "r²SCAN", "starting_structure": "a calculated one from the Alexandria database"}, "ground_state": {"method": "r²SCAN", "program": "dft", "energy_above_hull_meV_per_atom": 26, "magnetic_order": "none"}, "notes_on_the_results": {"notes": ["The bands are r²SCAN's, corrected by a fit to HSE06's own levels at 55 k-points. Near the edges the fit misses a point that is left out of it by about 3 meV, on average.", "The bands have a gap of 3.31 eV, against a gap of 2.35 eV in r²SCAN with spin–orbit coupling.", "Within 0.3 eV of their top, the valence bands have maxima at the zone-boundary point k = (0, 0, 0.5) (one valley) and at a point near k = (0, 0.31, 0.5) (2 valleys, 0.28 eV lower). Here k is in the reciprocal axes of the conventional cell. Valleys with a barrier of under 15 meV between them count as one.", "The highest power factor is sought among the dopings of 10¹⁷ to 10²¹ per cm³ that give the coefficient the carriers' own sign, and leave the Fermi level within 0.5 eV of the gap. At 300, 600 and 900 K it is still rising at one of those limits. At 300 K its coefficient is under 100 μV/K in size, so the carriers' own conduction of heat would leave a poor thermoelectric."], "on_the_method": {"known_error": "In our only tests with gaps over 1 eV in r²SCAN, on three oxides and TiCoSb, whose gaps reach 2.2 eV, it fell short of all 14 measured coefficients, typically by a third."}}, "run_times": {"this_property": ["r²SCAN+SOC single point with band energies, 5 runs (10 atoms, 60 k-points): from 8 s (bands at 5 k-points) to 25 s (bands at 151 k-points) on 16 vCPUs (AMD EPYC), summing to 67 s.", "Gaussian-process model of a hybrid's correction to the bands, 3 runs: 1 to 2 s each on 4 vCPUs (AMD EPYC), summing to 5 s.", "HSE06+SOC single point with band energies, 2 runs (10 atoms, 3×3×3 k-mesh, light settings): 86 s (bands at 20 k-points) and 1.7 min (bands at 25 k-points) on 16 vCPUs (AMD EPYC).", "BoltzTraP2, band interpolation and Boltzmann transport (10 atoms, 12 bands, 205 irreducible k-points): 6 s on 4 vCPUs (AMD EPYC).", "BoltzTraP2, band interpolation and search for valleys (10 atoms, 12 bands, 205 irreducible k-points): 2 s on 4 vCPUs (AMD EPYC).", "Together these used 69 vCPU-minutes."]}}